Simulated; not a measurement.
{"material": "Bi(0001) on LaScO₃(010) (orthorhombic perovskite structure)", "family": "metal films on oxides and halides", "design": {"metal": "Bi(0001)", "substrate": "LaScO3(010)"}, "interface": "Bi(0001) on LaScO₃(010) (orthorhombic perovskite structure)", "metal_structure": "α-arsenic", "model": "A clean film on a clean face, at 0 K. It is strained to a common cell with at least six of its atoms to a layer, and never to a smaller one or a multiple of that, even where the two lattices match, so it usually meets the face at many different sites. The work of adhesion is the work to part them, or twice the metal's surface energy if that is less. The contact angle follows from it by the Young–Dupré equation.", "method": "r²SCAN+rVV10 with PAW, in the DFT code. The learned potential PET-MAD searched for the face's reconstruction and the film's placing, and DFT relaxed the lowest that it found, with the ceramic's lower half held and the film's outer layers rigid. There is no dipole correction. The film was laid on two reconstructions. The first is from a search of the face's smallest cell, and the second is the lowest that fits this cell from further searches, of larger cells too. The work is counted from the more stable interface, which is the second, to the lower of the two bare slabs and of the two free films. The structures, the distances and the work before the sides relax are that interface's. The ceramic's surface energy is that of the lowest reconstruction that PET-MAD found in short searches of the face's smallest cell and of larger ones, by r²SCAN+rVV10, with its own PAW datasets and a smooth cutoff centred on 540 eV. It was relaxed on the slab's top, and the underside's share was taken off, so that the value is for a slab with it on both faces. A longer search might lower it. Each material's crystal, the ceramic's surface energy and the metal's were calculated once beforehand, and aren't among this design's timed runs. The crystals are from the DFT code, and a surface energy whose method isn't given above is from the DFT code.", "check_against_measurements": {"summary": "The work of adhesion was compared with published wetting, mostly read at second hand (Harding 1970, Ogino 1973, Li 1992, Gladkikh 2015, and others). Nearly all is of liquid drops, whose works were divided by 0.78, the median ratio of the liquids' measured tensions to the calculated surface energies. On 46 pairs, changes were 0.73 J/m² off, against 0.84 for predicting none, but changes of substrate alone were no better than predicting none, and Fe, Co and Ni on silica came out about 1 J/m² too low. So the least change is supported only for a change of metal. A single contact angle, fitted to all pairs, does better, at 0.60. Pairs that reacted in the laboratory were left out, though some are allowed here, such as Ti on MgO. The angle was not scored, and the height and the barrier are unchecked. Three pairs that were found later, on Y₂O₃ and BaTiO₃, were missed by 0.4 to 0.6 J/m², and leave those figures nearly as they are. Only 16 of the listed crystals were compared, so the rest are unchecked, as are films of Sb, Bi and compounds.", "properties": {"work of adhesion": {"bar": "missed, with an error in a change of 0.73 J/m² where at most 0.45 was allowed, and 73% of signs right where 80% were needed", "least_change_taken_as_resolved": "0.8 J/m²"}}, "failed": {"a work of adhesion's change between two substrates": "an error in a change of 0.68 J/m², against a bar of 0.45 and 0.60 for predicting no change"}}, "warnings": ["This face is polar, so half of its outermost plane was moved to the slab's other side. A real one may be compensated otherwise.", "To fit the cell, the film is strained by over 7% in one direction, far more than a thick film would hold. The work to part is that strained film's, while the metal's surface energy, which sets the contact angle and caps the work of adhesion, is the unstrained one.", "There is no spin–orbit coupling, which weakens the bonds of metallic bismuth, and lowers the conduction edge of a compound of lead or bismuth."], "caution": "Some of these results are doubtful; see the notes after them.", "work_of_adhesion_J_per_m2": null, "work_to_part_J_per_m2": 0.3, "work_to_part_before_sides_relax_J_per_m2": 0.32, "work_to_part_by_PET_MAD_J_per_m2": 0.13, "given_back_as_sides_relax_J_per_m2": {"film": 0.01, "ceramic": 0.01}, "contact_angle_degrees": null, "metal_surface_energy_J_per_m2": 0.31, "ceramic_surface_energy_mean_of_both_faces_J_per_m2": 1.75, "first_layer_above_highest_ceramic_atom_angstrom": 2.5, "first_layer_to_nearest_ceramic_atom": {"Bi–Sc": {"least_angstrom": 3.3, "mean_angstrom": 4.05, "film_atoms": 7, "film_atoms_near_the_least": 3, "near_means_within_angstrom": 0.35}, "Bi–O": {"least_angstrom": 2.97, "mean_angstrom": 3.69, "film_atoms": 7, "film_atoms_near_the_least": 2, "near_means_within_angstrom": 0.35}, "Bi–La": {"least_angstrom": 4.62, "mean_angstrom": 4.96, "film_atoms": 7, "film_atoms_near_the_least": 3, "near_means_within_angstrom": 0.35}}, "in_the_top_angstrom_of_a_cell_of_the_bare_face": "8 O and 4 Sc, over the 4 cells that the film spans, for the reconstruction under the film", "area_angstrom2": 130.9, "film_principal_strains": [0.0938, -0.0342], "angle_as_laid_between_film_shortest_in_plane_bond_and_face_shortest_repeat_degrees": 9.6, "k_mesh": [3, 2, 1], "electron_barrier_with_HSE06_edges_eV": 3.49, "ceramic_HSE06_gap_on_its_mesh_eV": 5.86, "barrier_range_over_the_middle_atoms_eV": 0.4, "barrier_definition": "The bulk's HSE06 conduction edge, lined up on the electrostatic potential at the slab's middle atoms, less the slab's r²SCAN+rVV10 Fermi level. The range is the span of those atoms' line-ups. That span is between single sites of a thin, relaxed slab, and isn't the mean's error. In 173 test designs the innermost atoms alone moved the mean by at most about 0.25 eV.", "crystals": ["LaScO₃ is indexed in Pnma, with a = 5.776 Å, b = 8.071 Å, c = 5.665 Å, as DFT relaxed it. It started from the Crystallography Open Database's entry 1532823, which PET-MAD relaxed first.", "Bi is indexed in R-3m, with a = 4.521 Å, c = 12.034 Å, as DFT relaxed it. It started from the Crystallography Open Database's entry 9009658, which PET-MAD relaxed first."], "structure_relaxed_by_PET_MAD": {"cell_angstrom": [[0.0, 11.551, 0.0], [-11.329, -5.776, 0.0], [0.0, 0.0, 39.537]], "elements": ["Sc", "Sc", "Sc", "Sc", "O", "O", "O", "O", "O", "O", "O", "O", "La", "La", "La", "La", "La", "La", "La", "La", "O", "O", "O", "O", "O", "O", "O", "O", "O", "O", "O", "O", "O", "O", "O", "O", "Sc", "Sc", "Sc", "Sc", "Sc", "Sc", "Sc", "Sc", "O", "O", "O", "O", "O", "O", "O", "O", "La", "La", "La", "La", "La", "La", "La", "La", "O", "O", "O", "O", "O", "O", "O", "O", "O", "O", "O", "O", "O", "O", "O", "O", "Sc", "Sc", "Sc", "Sc", "Sc", "Sc", "Sc", "Sc", "O", "O", "O", "O", "O", "O", "O", "O", "La", "La", "La", "La", "La", "La", "La", "La", "O", "O", "O", "O", "O", "O", "O", "O", "O", "O", "O", "O", "O", "O", "O", "O", "Sc", "Sc", "Sc", "Sc", "Sc", "Sc", "Sc", "Sc", "O", "O", "O", "O", "O", "O", "O", "O", "La", "La", "La", "La", "La", "La", "La", "La", "O", "O", "O", "O", "O", "O", "O", "O", "O", "O", "O", "O", "O", "O", "O", "O", "Sc", "Sc", "Sc", "Sc", "Bi", "Bi", "Bi", "Bi", "Bi", "Bi", "Bi", "Bi", "Bi", "Bi", "Bi", "Bi", "Bi", "Bi", "Bi", "Bi", "Bi", "Bi", "Bi", "Bi", "Bi", "Bi", "Bi", "Bi", "Bi", "Bi", "Bi", "Bi", "Bi", "Bi", "Bi", "Bi", "Bi", "Bi", "Bi", "Bi", "Bi", "Bi", "Bi", "Bi", "Bi", "Bi"], "positions_angstrom": [[-2.924, 2.979, 5.5], [-2.924, 8.755, 5.5], [-8.589, -2.797, 5.5], [-8.589, 2.979, 5.5], [-4.271, 1.767, 5.837], [-4.271, 7.543, 5.837], [-9.936, -4.008, 5.837], [-9.936, 1.767, 5.837], [-3.883, 4.508, 5.894], [-3.883, -1.268, 5.894], [-9.547, -1.268, 5.894], [-9.547, 4.508, 5.894], [-2.969, 0.258, 7.429], [-2.969, 6.034, 7.429], [-8.633, 6.034, 7.429], [-8.633, 0.258, 7.429], [-5.485, 3.242, 7.424], [-5.485, -2.534, 7.424], [-11.15, -2.534, 7.424], [-11.15, 3.242, 7.424], [-2.118, 2.675, 7.278], [-2.118, 8.45, 7.278], [-7.783, -3.101, 7.278], [-7.783, 2.675, 7.278], [-0.705, 5.476, 7.501], [-0.705, -0.299, 7.501], [-6.37, -0.299, 7.501], [-6.37, 5.476, 7.501], [-4.006, 4.567, 9.017], [-4.006, -1.209, 9.017], [-9.67, -1.209, 9.017], [-9.67, 4.567, 9.017], [-4.473, 1.709, 8.992], [-4.473, 7.485, 8.992], [-10.138, -4.066, 8.992], [-10.138, 1.709, 8.992], [-2.798, 2.889, 9.463], [-2.798, 8.665, 9.463], [-8.462, -2.886, 9.463], [-8.462, 2.889, 9.463], [-5.719, 0.015, 9.402], [-5.719, 5.791, 9.402], [-0.055, 0.015, 9.402], [-0.055, 5.791, 9.402], [-1.674, 1.208, 9.883], [-1.674, 6.984, 9.883], [-7.339, 6.984, 9.883], [-7.339, 1.208, 9.883], [-1.174, 4.072, 9.923], [-1.174, 9.847, 9.923], [-6.839, -1.704, 9.923], [-6.839, 4.072, 9.923], [-2.785, 5.53, 11.47], [-2.785, -0.246, 11.47], [-8.449, -0.246, 11.47], [-8.449, 5.53, 11.47], [-0.055, 2.636, 11.471], [-0.055, 8.411, 11.471], [-5.719, 8.411, 11.471], [-5.719, 2.636, 11.471], [-3.376, 3.058, 11.447], [-3.376, 8.834, 11.447], [-9.04, -2.718, 11.447], [-9.04, 3.058, 11.447], [-5.114, 0.185, 11.461], [-5.114, 5.961, 11.461], [-10.779, 5.961, 11.461], [-10.779, 0.185, 11.461], [-1.158, 4.068, 13.063], [-1.158, 9.844, 13.063], [-6.822, -1.708, 13.063], [-6.822, 4.068, 13.063], [-1.675, 1.18, 13.063], [-1.675, 6.956, 13.063], [-7.339, 6.956, 13.063], [-7.339, 1.18, 13.063], [-5.665, 0.0, 13.481], [-5.665, 5.776, 13.481], [0.0, 0.0, 13.481], [0.0, 5.776, 13.481], [-2.832, 2.888, 13.481], [-2.832, 8.664, 13.481], [-8.497, -2.888, 13.481], [-8.497, 2.888, 13.481], [-4.512, 1.705, 13.908], [-4.51, 7.48, 13.907], [-10.171, -4.066, 13.898], [-10.172, 1.712, 13.891], [-3.978, 4.592, 13.896], [-3.976, -1.184, 13.891], [-9.652, -1.178, 13.888], [-9.651, 4.6, 13.884], [-2.878, 0.218, 15.493], [-2.878, 5.997, 15.498], [-8.568, 6.047, 15.502], [-8.564, 0.272, 15.503], [-5.621, 3.108, 15.498], [-5.616, -2.672, 15.498], [-11.252, -2.612, 15.506], [-11.254, 3.156, 15.498], [-2.264, 2.652, 15.504], [-2.267, 8.427, 15.511], [-7.932, -3.062, 15.511], [-7.934, 2.717, 15.506], [-0.566, 5.602, 15.515], [-0.566, -0.185, 15.518], [-6.217, -0.246, 15.501], [-6.218, 5.544, 15.504], [-3.995, 4.552, 17.094], [-3.986, -1.225, 17.081], [-9.669, -1.184, 17.023], [-9.676, 4.586, 17.012], [-4.496, 1.668, 17.092], [-4.497, 7.446, 17.103], [-10.148, -4.082, 17.012], [-10.145, 1.69, 17.0], [-2.829, 2.842, 17.513], [-2.832, 8.619, 17.531], [-8.543, -2.858, 17.563], [-8.554, 2.919, 17.562], [-5.646, -0.062, 17.513], [-5.654, 5.73, 17.516], [-11.279, -5.746, 17.574], [-11.285, 0.04, 17.572], [-1.637, 1.186, 18.101], [-1.643, 6.964, 18.112], [-7.313, 7.0, 17.925], [-7.307, 1.221, 17.896], [-1.174, 4.112, 17.927], [-1.178, 9.892, 17.966], [-6.847, -1.71, 18.084], [-6.856, 4.072, 18.072], [-2.855, 5.339, 19.574], [-2.834, -0.42, 19.582], [-8.233, -0.152, 19.594], [-8.212, 5.6, 19.616], [-0.274, 2.728, 19.627], [-0.277, 8.496, 19.661], [-5.647, 8.239, 19.549], [-5.635, 2.454, 19.494], [-3.342, 3.06, 19.52], [-3.358, 8.854, 19.537], [-9.269, -2.594, 19.524], [-9.29, 3.155, 19.518], [-5.119, 0.162, 19.509], [-5.143, 5.949, 19.524], [-10.539, 6.067, 19.537], [-10.554, 0.296, 19.532], [-1.142, 4.645, 20.978], [-1.124, 10.427, 21.029], [-7.353, 7.51, 20.968], [-7.324, 1.761, 20.916], [-10.67, -3.861, 21.732], [-10.666, 1.87, 21.773], [-9.119, 4.748, 21.716], [-9.094, -0.984, 21.713], [-8.907, -2.969, 21.488], [-8.902, 2.764, 21.514], [-10.866, 5.697, 21.519], [-10.88, -0.112, 21.522], [-17.495, 3.565, 24.216], [-9.458, 6.116, 24.568], [-14.203, 6.87, 24.16], [-7.768, 13.526, 24.466], [-11.052, 10.252, 24.548], [-15.755, 11.064, 24.145], [-12.624, 2.817, 24.242], [-14.817, 4.377, 25.758], [-17.898, 1.018, 25.796], [-11.736, 7.664, 25.94], [-16.293, 8.529, 25.738], [-8.258, 10.899, 25.888], [-13.274, 11.894, 25.884], [-10.018, 3.491, 25.94], [-15.664, 1.625, 28.413], [-7.572, 4.1, 28.413], [-12.427, 4.925, 28.413], [-17.282, 5.75, 28.413], [-9.19, 8.226, 28.413], [-14.046, 9.051, 28.413], [-10.809, 12.351, 28.413], [-17.822, 3.275, 30.026], [-9.73, 5.751, 30.026], [-14.585, 6.576, 30.026], [-8.111, 13.176, 30.026], [-11.348, 9.876, 30.026], [-16.203, 10.701, 30.026], [-12.966, 2.45, 30.026], [-15.124, 4.1, 32.424], [-18.361, 0.8, 32.424], [-11.888, 7.401, 32.424], [-16.743, 8.226, 32.424], [-8.651, 10.701, 32.424], [-13.506, 11.526, 32.424], [-10.269, 3.275, 32.424], [-15.664, 1.625, 34.037], [-7.572, 4.1, 34.037], [-12.427, 4.925, 34.037], [-17.282, 5.75, 34.037], [-9.19, 8.226, 34.037], [-14.046, 9.051, 34.037], [-10.809, 12.351, 34.037]]}, "structure_relaxed_by_DFT": {"cell_angstrom": [[0.0, 11.551, 0.0], [-11.329, -5.776, 0.0], [0.0, 0.0, 39.537]], "elements": ["Sc", "Sc", "Sc", "Sc", "O", "O", "O", "O", "O", "O", "O", "O", "La", "La", "La", "La", "La", "La", "La", "La", "O", "O", "O", "O", "O", "O", "O", "O", "O", "O", "O", "O", "O", "O", "O", "O", "Sc", "Sc", "Sc", "Sc", "Sc", "Sc", "Sc", "Sc", "O", "O", "O", "O", "O", "O", "O", "O", "La", "La", "La", "La", "La", "La", "La", "La", "O", "O", "O", "O", "O", "O", "O", "O", "O", "O", "O", "O", "O", "O", "O", "O", "Sc", "Sc", "Sc", "Sc", "Sc", "Sc", "Sc", "Sc", "O", "O", "O", "O", "O", "O", "O", "O", "La", "La", "La", "La", "La", "La", "La", "La", "O", "O", "O", "O", "O", "O", "O", "O", "O", "O", "O", "O", "O", "O", "O", "O", "Sc", "Sc", "Sc", "Sc", "Sc", "Sc", "Sc", "Sc", "O", "O", "O", "O", "O", "O", "O", "O", "La", "La", "La", "La", "La", "La", "La", "La", "O", "O", "O", "O", "O", "O", "O", "O", "O", "O", "O", "O", "O", "O", "O", "O", "Sc", "Sc", "Sc", "Sc", "Bi", "Bi", "Bi", "Bi", "Bi", "Bi", "Bi", "Bi", "Bi", "Bi", "Bi", "Bi", "Bi", "Bi", "Bi", "Bi", "Bi", "Bi", "Bi", "Bi", "Bi", "Bi", "Bi", "Bi", "Bi", "Bi", "Bi", "Bi", "Bi", "Bi", "Bi", "Bi", "Bi", "Bi", "Bi", "Bi", "Bi", "Bi", "Bi", "Bi", "Bi", "Bi"], "positions_angstrom": [[-2.924, 2.979, 5.5], [-2.924, 8.755, 5.5], [-8.589, -2.797, 5.5], [-8.589, 2.979, 5.5], [-4.271, 1.767, 5.837], [-4.271, 7.543, 5.837], [-9.936, -4.008, 5.837], [-9.936, 1.767, 5.837], [-3.883, 4.508, 5.894], [-3.883, -1.268, 5.894], [-9.547, -1.268, 5.894], [-9.547, 4.508, 5.894], [-2.969, 0.258, 7.429], [-2.969, 6.034, 7.429], [-8.633, 6.034, 7.429], [-8.633, 0.258, 7.429], [-5.485, 3.242, 7.424], [-5.485, -2.534, 7.424], [-11.15, -2.534, 7.424], [-11.15, 3.242, 7.424], [-2.118, 2.675, 7.278], [-2.118, 8.45, 7.278], [-7.783, -3.101, 7.278], [-7.783, 2.675, 7.278], [-0.705, 5.476, 7.501], [-0.705, -0.299, 7.501], [-6.37, -0.299, 7.501], [-6.37, 5.476, 7.501], [-4.006, 4.567, 9.017], [-4.006, -1.209, 9.017], [-9.67, -1.209, 9.017], [-9.67, 4.567, 9.017], [-4.473, 1.709, 8.992], [-4.473, 7.485, 8.992], [-10.138, -4.066, 8.992], [-10.138, 1.709, 8.992], [-2.798, 2.889, 9.463], [-2.798, 8.665, 9.463], [-8.462, -2.886, 9.463], [-8.462, 2.889, 9.463], [-5.719, 0.015, 9.402], [-5.719, 5.791, 9.402], [-0.055, 0.015, 9.402], [-0.055, 5.791, 9.402], [-1.674, 1.208, 9.883], [-1.674, 6.984, 9.883], [-7.339, 6.984, 9.883], [-7.339, 1.208, 9.883], [-1.174, 4.072, 9.923], [-1.174, 9.847, 9.923], [-6.839, -1.704, 9.923], [-6.839, 4.072, 9.923], [-2.785, 5.53, 11.47], [-2.785, -0.246, 11.47], [-8.449, -0.246, 11.47], [-8.449, 5.53, 11.47], [-0.055, 2.636, 11.471], [-0.055, 8.411, 11.471], [-5.719, 8.411, 11.471], [-5.719, 2.636, 11.471], [-3.376, 3.058, 11.447], [-3.376, 8.834, 11.447], [-9.04, -2.718, 11.447], [-9.04, 3.058, 11.447], [-5.114, 0.185, 11.461], [-5.114, 5.961, 11.461], [-10.779, 5.961, 11.461], [-10.779, 0.185, 11.461], [-1.158, 4.068, 13.063], [-1.158, 9.844, 13.063], [-6.822, -1.708, 13.063], [-6.822, 4.068, 13.063], [-1.675, 1.18, 13.063], [-1.675, 6.956, 13.063], [-7.339, 6.956, 13.063], [-7.339, 1.18, 13.063], [-5.665, 0.0, 13.481], [-5.665, 5.776, 13.481], [0.0, 0.0, 13.481], [0.0, 5.776, 13.481], [-2.832, 2.888, 13.481], [-2.832, 8.664, 13.481], [-8.497, -2.888, 13.481], [-8.497, 2.888, 13.481], [-4.51, 1.708, 13.91], [-4.509, 7.482, 13.911], [-10.166, -4.062, 13.89], [-10.166, 1.714, 13.888], [-3.983, 4.594, 13.901], [-3.983, -1.182, 13.898], [-9.656, -1.176, 13.881], [-9.657, 4.6, 13.879], [-2.869, 0.218, 15.489], [-2.867, 5.993, 15.491], [-8.572, 6.054, 15.491], [-8.568, 0.282, 15.492], [-5.632, 3.104, 15.491], [-5.63, -2.671, 15.492], [-11.253, -2.606, 15.492], [-11.255, 3.166, 15.49], [-2.278, 2.678, 15.506], [-2.282, 8.453, 15.509], [-7.946, -3.033, 15.516], [-7.949, 2.748, 15.514], [-0.55, 5.636, 15.518], [-0.554, -0.147, 15.518], [-6.213, -0.212, 15.508], [-6.216, 5.565, 15.51], [-3.992, 4.565, 17.136], [-3.987, -1.21, 17.132], [-9.662, -1.166, 17.028], [-9.669, 4.606, 17.025], [-4.504, 1.68, 17.133], [-4.508, 7.454, 17.138], [-10.16, -4.058, 17.027], [-10.158, 1.719, 17.025], [-2.825, 2.842, 17.507], [-2.83, 8.618, 17.512], [-8.562, -2.845, 17.57], [-8.565, 2.934, 17.572], [-5.663, -0.048, 17.509], [-5.669, 5.73, 17.509], [-11.269, -5.732, 17.568], [-11.262, 0.046, 17.571], [-1.64, 1.18, 18.081], [-1.635, 6.961, 18.081], [-7.324, 7.001, 17.908], [-7.314, 1.234, 17.893], [-1.171, 4.116, 17.9], [-1.176, 9.89, 17.919], [-6.856, -1.709, 18.077], [-6.866, 4.075, 18.081], [-2.881, 5.378, 19.507], [-2.881, -0.404, 19.518], [-8.174, -0.14, 19.616], [-8.177, 5.628, 19.627], [-0.331, 2.747, 19.631], [-0.32, 8.513, 19.628], [-5.622, 8.257, 19.511], [-5.607, 2.493, 19.494], [-3.299, 3.039, 19.539], [-3.318, 8.811, 19.544], [-9.319, -2.569, 19.526], [-9.334, 3.213, 19.532], [-5.177, 0.148, 19.538], [-5.189, 5.921, 19.54], [-10.521, 6.09, 19.53], [-10.505, 0.34, 19.531], [-1.158, 4.73, 20.957], [-1.174, 10.492, 21.012], [-7.348, 7.583, 20.966], [-7.332, 1.849, 20.933], [-10.697, -3.837, 21.761], [-10.712, 1.916, 21.804], [-9.138, 4.798, 21.779], [-9.09, -0.95, 21.741], [-8.938, -2.933, 21.463], [-8.948, 2.819, 21.484], [-10.893, 5.731, 21.466], [-10.87, -0.063, 21.48], [-17.518, 3.534, 24.25], [-9.403, 6.035, 24.463], [-14.269, 6.818, 24.212], [-7.787, 13.399, 24.418], [-11.087, 10.083, 24.467], [-15.846, 10.966, 24.209], [-12.624, 2.74, 24.143], [-14.828, 4.262, 25.776], [-17.932, 0.983, 25.863], [-11.732, 7.525, 25.954], [-16.374, 8.426, 25.822], [-8.344, 10.822, 25.919], [-13.266, 11.802, 25.839], [-10.037, 3.425, 25.894], [-15.639, 1.67, 28.28], [-7.547, 4.146, 28.28], [-12.402, 4.971, 28.28], [-17.258, 5.796, 28.28], [-9.166, 8.271, 28.28], [-14.021, 9.096, 28.28], [-10.784, 12.397, 28.28], [-17.797, 3.32, 29.892], [-9.705, 5.796, 29.892], [-14.56, 6.621, 29.892], [-8.087, 13.222, 29.892], [-11.324, 9.921, 29.892], [-16.179, 10.746, 29.892], [-12.942, 2.495, 29.892], [-15.1, 4.146, 32.291], [-18.337, 0.845, 32.291], [-11.863, 7.446, 32.291], [-16.718, 8.271, 32.291], [-8.626, 10.746, 32.291], [-13.481, 11.572, 32.291], [-10.244, 3.32, 32.291], [-15.639, 1.67, 33.904], [-7.547, 4.146, 33.904], [-12.402, 4.971, 33.904], [-17.258, 5.796, 33.904], [-9.166, 8.271, 33.904], [-14.021, 9.096, 33.904], [-10.784, 12.397, 33.904]]}, "notes_on_the_results": {"warnings": ["The face's reconstructions come from short searches, so the film or the bare face may prefer yet another.", "To fit the cell, the film's area is changed by over 5%, and the work to part is that strained film's."], "why_null": "Values of work_of_adhesion_J_per_m2 and contact_angle_degrees that aren't known to be sound are left out."}, "run_times": ["search of a film's placings with PET-MAD (202 atoms): 258 s on 16 vCPUs (AMD EPYC).", "r²SCAN+rVV10 relaxation of a slab, 7 runs (42 to 202 atoms): 35 to 5,018 s each on 16 vCPUs (AMD EPYC, Intel Xeon).", "r²SCAN+rVV10 single point of a bare slab, 2 runs (160 atoms): 64 to 74 s each on 32 vCPUs (AMD EPYC).", "r²SCAN+rVV10 single point of a bare film in the DFT code, 2 runs (42 atoms): 38 to 72 s each on 16 vCPUs (AMD EPYC, Intel Xeon).", "r²SCAN+rVV10 single point of a joined cell, 2 runs (202 atoms): 153 to 172 s each on 32 vCPUs (AMD EPYC).", "r²SCAN+rVV10 single point of a crystal (20 atoms): 7 s on 16 vCPUs (AMD EPYC).", "HSE06 single point of a crystal (20 atoms): 34 s on 16 vCPUs (Intel Xeon).", "search of a film's placings with PET-MAD (202 atoms): 183 s on 16 vCPUs (AMD EPYC).", "r²SCAN+rVV10 relaxation of a joined cell (202 atoms): 762 s on 32 vCPUs (Intel Xeon).", "r²SCAN+rVV10 relaxation of a bare slab, 2 runs (160 atoms): 129 to 240 s each on 32 vCPUs (AMD EPYC, Intel Xeon).", "r²SCAN+rVV10 relaxation of a bare film in the DFT code, 2 runs (42 atoms): 98 to 100 s each on 16 vCPUs (AMD EPYC)."]}